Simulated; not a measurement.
{"formula": "CsYMnCl6", "space_group": "P312", "property": "magnetocrystalline anisotropy and orbital moments", "method": {"name": "r²SCAN with spin–orbit coupling, in the projected form, by second variation", "program": "dft", "known_error": "On insulators with first-row d³ or high-spin d⁵ ions in our tests, it missed the measured anisotropy by up to 0.35 meV per magnetic atom. On eight of those in the DFT code, second variation missed by up to 0.13 meV, which was half of that crystal's measured value, and gave the wrong sign for one with a tiny anisotropy. r²SCAN has no unique form for spins that can tilt. On 60 random magnets with small cells, in the DFT code but with older PAW data and coarser k-meshes, the spin–orbit part in its multicollinear form, which we trust less, differed from the projected form's by a median of 21%, and had the other sign for 6. In the projected form, second variation came within 10% of self-consistent runs for 56 of the 58 of those that had both."}, "notes": ["These values belong to the calculated collinear order, which may well not be the real one, and another order would have others.", "The anisotropy is for 0 K, and includes the dipolar energy. We haven't tested the orbital moments against measurements.", "The remaining notes are on the crystal's structure and ground state.", "In our tests on five chlorides and bromides, the gap in r²SCAN with a U was up to 1.5 eV too narrow.", "r²SCAN+U+rVV10 can choose the wrong magnetic order, or give one to a crystal that really has none."], "caution": "Some of these results are doubtful; see the notes after them.", "values": {"anisotropy_constant_MJ_per_m3": -0.0017, "anisotropy_energy_meV_per_magnetic_atom": -0.0031, "easy_plane_at_right_angles_to": "c", "direction_is_clear_of_the_known_error": false, "spin_magnetisation_T": 0.19, "orbital_moments_μB": {"spins along c": {"Mn": 0.004}, "spins along [1 −1 0]": {"Mn": 0.004}}}, "structure": {"cell": {"a": 6.733, "c": 7.634}, "sites": [["Cs", "1a", 0, 0, 0], ["Y", "1d", "1/3", "2/3", 0.5], ["Mn", "1f", "2/3", "1/3", 0.5], ["Cl", "6l", 0.3792, 0.0103, 0.3045]], "relaxed_in": "r²SCAN+U+rVV10 (U = 1.7 eV on Mn)", "starting_structure": "a calculated one from the Alexandria database"}, "ground_state": {"method": "r²SCAN+U+rVV10", "program": "dft", "energy_above_hull_meV_per_atom": 42, "magnetic_order": "ferromagnetic", "kind_of_order_is_decided_in_this_method": false}, "notes_on_the_results": {"notes": ["Spin–orbit coupling is added to the collinear state by second variation. In r²SCAN the spin moments within atomic spheres are Mn 4.47, Cl 0.03 μB. This calculation leaves out the U, so its moments and gap differ from the ground state's. Without spin–orbit coupling, and on a rough k-mesh, the gap is about 3.8 eV.", "The spins come out lying in the plane at right angles to c. Along c they cost 0.0031 meV per magnetic atom more, so K = −0.0017 MJ/m³, to within about 0.0001 from the k-points and their smearing. K is less than semilocal functionals usually miss by in an insulator, so which direction is easier isn't settled.", "In meV per magnetic atom, the energy along [1 −1 0] less that along c is made of +0.0040 from spin–orbit coupling in second variation and −0.0071 from the dipolar fields between the atoms (without a sample's shape). Half the change in each element's spin–orbit energy is Cs −0.0005, Y +0.0007, Mn +0.0028, Cl +0.0010. That splits what two elements cause together equally between them, and would add up to the first part if second order were exact.", "Orbital moments are means over a site's atoms, projected on orthogonalised (Löwdin) atomic orbitals, in second variation, and positive where parallel to the atom's spin.", "The anisotropy field 2|K|/M would be 0.0214 T, but no field, magnetic hardness or energy product is given as a value, since K's sign isn't settled.", "The dipolar part is summed over the spin density of the run without spin–orbit coupling. It leaves out each atom's field on itself, taking an atom to be all the points that lie nearest to it. With touching spheres as the atoms, it would be −0.0075 meV per magnetic atom, in place of −0.0071.", "In its projected form, r²SCAN sees the spin density only along the direction that is being tested, so a tilt of the spins away from that direction has no exchange field.", "The finest k-mesh has 384 points, with a smearing of 0.05 eV. The directions are compared by their free energies at that smearing. The PAW data and the cutoff, of 528 eV, are the defaults of the DFT code.", "The remaining notes are on the crystal's structure and ground state.", "The magnetic order is undecided, since the lowest states are too close to rank with confidence.", "The gap depends on the order: in r²SCAN+U+rVV10 and on the same k-points, another state, with opposed spins and no net moment, has a gap that is 0.07 eV wider."]}, "run_times": {"this_property": ["r²SCAN single point (9 atoms, 48 k-points, spin-polarised): 27 s on 4 vCPUs (Intel Xeon).", "NumPy and SciPy, dipolar sum over the spin density: 16 s on 4 vCPUs (Intel Xeon).", "r²SCAN single point with force-theorem magnetic anisotropy, continued from the converged state (9 atoms, 48 k-points, 384-point k-mesh for the non-self-consistent bands, spin-polarised): 2.6 min on 4 vCPUs (Intel Xeon).", "Together these used 13 vCPU-minutes."]}}